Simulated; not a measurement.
{"formula": "Hf3GeO8", "space_group": "I-42m", "property": "point defect", "of": {"defect": "interstitial H"}, "method": {"name": "r²SCAN supercell at one k-point, searched from several starting structures in PBEsol, corrected for its size, and set against HSE06's band edges", "program": "VASP 6.6.1, with our DFT code for the band edges and the permittivity, and pydefect 0.10.1 for the correction", "known_error": "Hydrogen's levels were 0.07 eV from measured ones on average in eight semiconductors, though in wide gaps it came out deep where a shallow state is also seen; formation energies were 0.5 eV off for Schottky and Frenkel pairs, nearly all in halides, and a like calculation of neutral oxygen vacancies was 0.8 eV off."}, "notes": ["Charges from +1 to −3 were calculated, in a supercell of 60 atoms whose images lie 9.5 Å apart. There, at one mean-value k-point, away from Γ, VASP relaxed 18 defect structures with PBEsol, and then, with r²SCAN, the best at each charge that the defect held. A relaxation stops, often at its first step in the second functional, once it is predicted to gain under 4 meV more in the first or 8 meV in the second, and that gain is counted. One that runs out of steps may have up to 50 meV left. The size correction (after Kumagai and Oba) uses a static permittivity of 15 to 26 by axis.", "A charge more negative than −1 would be unusual for this defect, and isn't counted. Its last electrons may be trapped on the host's atoms beside it. Whether a charge more negative than −1 is stable isn't known, since that turns on an energy that this method can't give.", "Only its likeliest places were calculated, so a lower one may have been missed. Only the nearest neighbours are listed, so longer bonds may be left out. HSE06 often makes so wide a gap too narrow, by a few tenths of an eV or, in the widest, by over 2 eV, so levels may lie further from one edge or both than is given, and one just inside the true gap may be missed. The edges' error also passes into the formation energies of charged states, and of those with a shallow or localised carrier.", "The remaining notes are on the crystal's structure and ground state.", "The gap in r²SCAN is typically 20 to 30% too narrow, by our tests."], "caution": "Some of these results are doubtful; see the notes after them.", "values": {"host_band_gap_eV": 6.38, "stable_charges": [1, -1], "further_charges_may_be_stable": true, "transition_levels": [{"charges": "+1/-1", "above_valence_band_eV": 4.19, "below_conduction_band_eV": 2.19}], "formation_energy_with_fermi_level_at_valence_band_top_eV": {"+1": -1.69, "-1": 6.7}, "formation_energy_with_fermi_level_in_mid_gap_eV": 1.51, "growth_for_these_energies": {"favours_the_defect": "most", "chemical_potentials_from_elements_at_0_K_eV": {"H": -0.71}, "in_equilibrium_with": ["H₂ gas at 1000 K and 1 bar"]}}, "structure": {"cell": {"a": 4.984, "c": 10.442}, "sites": [["Hf", "2a", 0, 0, 0], ["Hf", "4d", 0, 0.5, 0.25], ["Ge", "2b", 0, 0, 0.5], ["O", "8i", 0.1966, 0.1966, 0.1599], ["O", "8i", 0.2148, 0.2148, 0.4113]], "relaxed_in": "r²SCAN", "starting_structure": "a calculated one from the Materials Project"}, "ground_state": {"method": "r²SCAN", "program": "our DFT code", "energy_above_hull_meV_per_atom": 12, "magnetic_order": "none"}, "notes_on_the_results": {"notes": ["Aligned by the mean electrostatic potential, HSE06's valence-band top lies 0.73 eV below r²SCAN's, and its conduction-band bottom 0.47 eV above r²SCAN's, whose gap is 5.18 eV with the supercell's settings. These values leave out spin–orbit coupling, which narrows the ground state's gap by 0.04 eV. Unless it is said below, a deep level stays put while those edges move, so its depth changes by that edge's shift.", "The level (+1/−1) takes more than one electron at once (negative U), and there the charge 0 lies 1.08 eV higher with its electron self-trapped (and its self-interaction taken out).", "At a charge of +1, it has 1 O at 1.01 Å. At a charge of −1, it has 2 Hf at 2.06 Å and 6 O at 2.09 to 2.42 Å. At a charge of −3, it has 2 Hf at 1.92 to 1.99 Å and 6 O at 2.10 to 2.31 Å.", "These further numbers aren't settled. The distortion that traps the electron costs 1.62 eV, so that its light would peak at 3.65 eV.", "These numbers aren't settled, and are only for information. With the Fermi level at the valence-band top, the formation energy came out at 12.51 eV at a charge of −2 and 17.24 eV at −3. Counted from the valence-band top, the runs put the level (−1/−3) at 5.27 eV.", "With the Fermi level at the valence-band top, the formation energy is 3.58 eV at a charge of 0. By these runs that charge is never stable.", "H₂ is taken as no richer than at 1000 K and 1 bar, and all else is at 0 K. Steam and hydrogen's other gaseous compounds are counted only as solids at 0 K, so in a crystal that hydrogen reduces easily the true formation energy is higher. With the Fermi level less than 1.69 eV above the valence-band top its energy is below zero, so it would form until it had pushed the Fermi level back."]}, "run_times": {"this_property": ["Our DFT code, HSE06 single point with band energies (12 atoms, 75 k-points, bands at 6 k-points): 70 s on 16 vCPUs (AMD EPYC).", "Our DFT code, r²SCAN single point with band energies (12 atoms, 147 k-points, bands at 4 k-points): 12 s on 4 vCPUs (Intel Xeon Platinum 8259CL).", "Our DFT code, r²SCAN DFPT Γ-point phonons, permittivity and Born charges with their ground state (12 atoms, 75 k-points, further k-points of its own for the field's response): 65 s on 4 vCPUs (Intel Xeon 6975P-C).", "pydefect, finite-size charge corrections, 28 runs: 2 to 5 s each on 4 vCPUs, summing to 84 s.", "Its runs, timed or not, include those on the perfect crystal, and any on an element, but not those behind its hull of competing phases."]}}